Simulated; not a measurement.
{"formula": "Pd3AgZn", "space_group": "C2/m", "property": "electric field gradients and quadrupole couplings", "method": {"name": "r²SCAN", "program": "our DFT code", "known_error": "In our tests on 74 crystals, 83 quadrupole couplings of various elements lay typically 10% from the measured ones, and within 25% four times in five, though small ones can be far off."}, "notes": ["The gradients are for atoms at rest. Vzz is the tensor's principal value of largest size. A coupling is the size of eQVzz/h, for the isotope's tabulated quadrupole moment Q (Stone, IAEA, INDC(NDS)-0833, 2021). A site's number counts its element's sites in the structure's order."], "caution": "Some of these results are doubtful; see the notes after them.", "structure": {"cell": {"a": 14.809, "b": 2.89, "c": 7.236, "beta": 104.23}, "sites": [["Pd", "4i", -0.001, 0, 0.2879], ["Pd", "4i", 0.1935, 0, 0.3569], ["Pd", "4i", 0.2005, 0, 0.8397], ["Ag", "4i", 0.404, 0, 0.9554], ["Zn", "4i", 0.3914, 0, 0.4428]], "relaxed_in": "r²SCAN", "starting_structure": "a calculated one from the Alexandria database"}, "values": {"sites": {"Pd1": {"Vzz_1e21_V_per_m2": 2.56, "asymmetry": 0.84, "isotope": "105Pd", "quadrupole_coupling_size_MHz": 40.8, "highest_NQR_line_MHz": 11.1}, "Pd2": {"Vzz_1e21_V_per_m2": 2.44, "asymmetry": 0.64, "isotope": "105Pd", "quadrupole_coupling_size_MHz": 38.9, "highest_NQR_line_MHz": 10.9}, "Pd3": {"Vzz_1e21_V_per_m2": 2.27, "asymmetry": 0.33, "isotope": "105Pd", "quadrupole_coupling_size_MHz": 36.3, "highest_NQR_line_MHz": 10.7}, "Ag": {"Vzz_1e21_V_per_m2": -1.39, "asymmetry": 0.1}, "Zn": {"Vzz_1e21_V_per_m2": -1.21, "asymmetry": 0.14, "Vzz_axis": "at 42° to its shortest bond (to Pd)", "isotope": "67Zn", "quadrupole_coupling_size_MHz": 3.56, "highest_NQR_line_MHz": 1.06}}}, "ground_state": {"method": "r²SCAN", "program": "our DFT code", "energy_above_hull_meV_per_atom": 16, "magnetic_order": "none"}, "notes_on_the_results": {"notes": ["The gradient at Pd1, Pd2 and Pd3 is what is left of large parts that cancel. In our repeats of gradients over 0.3 × 10²¹ V/m² that passed our other checks, our DFT code's and VASP's sizes differed by over a quarter at 3 of 36 sites of Pd and 12 of 55 of Pt.", "At Pd1, Pd2, Pd3 and Ag, a coarser mesh of k-points may change the gradient by up to a quarter, or by 0.04 × 10²¹ V/m² where it is small.", "Where the asymmetry is near 1, Vzz's sign and axis say little."]}, "run_times": {"this_property": ["Our DFT code, r²SCAN single point with electric field gradients, 2 runs (10 atoms): 17 s (1,440 k-points) and 50 s (2,940 k-points) on 16 vCPUs (AMD EPYC)."]}}